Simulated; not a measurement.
{"formula": "RbNa2I3", "space_group": "Immm", "property": "refractive index and optical absorption", "method": {"name": "r²SCAN+rVV10 by independent particles, moved to HSE06's gap, without excitons, local fields, phonons or spin–orbit coupling", "program": "dft", "known_error": "In our tests on 54 crystals with direct gaps over 1.2 eV, it missed the refractive index measured below the gap by 3% on average, while Abbe numbers were about a quarter too high, and absorption near the edge was often only half the measured."}, "notes": ["If p, d or f levels of I form a band edge, spin–orbit coupling mixes them, which can brighten a weak or forbidden transition, though not one that parity forbids, and can shrink the spread between polarisations.", "The onsets rest on HSE06's gap, which is too narrow in such halides, and leave out excitons, which lower a real edge and so take back part of that error. In our tests on five, that gap lay from 1.5 eV under the measured edge of absorption to 0.3 above it.", "The remaining notes are on the crystal's structure and ground state.", "The gap of a halide in r²SCAN+rVV10 is typically 25 to 35% too narrow, by our tests.", "With spin–orbit coupling a gap in r²SCAN+rVV10 is usually too narrow, so it needn't be nearer the real one than the gap without."], "caution": "Some of these results are doubtful; see the notes after them.", "values": {"refractive_index_at_long_wavelengths": 1.76, "electronic_permittivity": 3.1, "refractive_index_at_589_nm": 1.8, "refractive_index_at_589_nm_by_polarisation": {"along a": 1.79, "along b": 1.81, "along c": 1.81}, "birefringence_at_long_wavelengths": 0.023, "birefringence_at_589_nm": 0.026, "abbe_number": 25, "onset_of_direct_absorption_at_1_per_μm_eV": 4.63, "onset_above_band_gap_eV": 0.19, "onset_of_direct_absorption_at_10_per_μm_eV": 5.37, "direct_absorption_at_589_nm_per_μm": 0, "efficiency_of_an_ideal_solar_cell_0.5_μm_thick_by_direct_absorption_percent": 0.0}, "structure": {"cell": {"a": 4.638, "b": 6.285, "c": 16.276}, "sites": [["Rb", "2a", 0, 0, 0], ["Na", "4i", 0, 0, 0.3116], ["I", "2c", 0.5, 0.5, 0], ["I", "4j", 0.5, 0, 0.1844]], "relaxed_in": "r²SCAN+rVV10", "starting_structure": "a calculated one, made by putting other elements into a structure from the Materials Project or the Crystallography Open Database and relaxing it with the learned potential PET-OMat"}, "ground_state": {"method": "r²SCAN+rVV10", "program": "dft", "energy_above_hull_meV_per_atom": 43, "magnetic_order": "none"}, "notes_on_the_results": {"notes": ["Every transition is moved up by 0.46 eV, which makes the least direct gap 4.43 eV, as in HSE06. That is also its band gap.", "The transition across r²SCAN+rVV10's least direct gap, at Γ, is weak: its Kane energy 2|p|²/m is 0.20 eV, as a mean over polarisations (0.61 along a, 0.00 along b and 0.00 along c). The first transition at that point whose mean Kane energy is 1 eV or more lies 0.11 eV higher.", "Some polarisation reaches 1 per μm at 4.56 eV, and at 4.84 eV all of them do, a spread of 0.29 eV. By axis, it is first reached at 4.77 eV along a, 4.56 eV along b and 4.84 eV along c.", "Up to 11 eV, the mean ε₂, smoothed by 0.1 eV, has a peak of 6.3 at 7.5 eV.", "Spin–orbit coupling, which is left out, narrows the least direct gap by 0.19 eV, and may move the onsets by as much."]}, "run_times": {"this_property": ["HSE06 single point with band energies (6 atoms, 32 k-points, bands at 4 k-points): 12 s on 16 vCPUs (Intel Xeon).", "r²SCAN+rVV10 single point with independent-particle optics (6 atoms, 72 k-points, 80 bands, k·p interpolation between the k-points): 77 s on 4 vCPUs (Intel Xeon).", "r²SCAN+rVV10 single point with independent-particle optics (6 atoms, 72 k-points, 1 k-point for the optics, 19 empty bands): 44 s on 4 vCPUs (Intel Xeon).", "Together these used 11 vCPU-minutes."]}}